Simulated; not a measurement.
{"formula": "Cs4CaMg3F12", "space_group": "R-3m", "property": "orbital make-up of the electronic states", "method": {"name": "r²SCAN, with Löwdin's projections of the states", "program": "our DFT code", "known_error": "In our tests on 61 crystals, our DFT code and VASP agreed within 0.05 eV on a centre and 1 point on a share nine times in ten, but another choice of orbitals often changes a share by 10 to 60% of itself, and typically moves a centre by 0.1 eV, or by 0.3 for an early metal's d and 0.7 for a metal's p."}, "notes": ["Our DFT code projects the states on free atoms' orbitals, made orthogonal by Löwdin's method, and our own script averages over energy, so counts and shares are approximate.", "A shell's centre is the mean energy of the middle 80% of its filled states, over all its element's atoms, and its marks are the means around their 10% and 90% points. Its count includes its share of the bonds, so a formally empty shell has one too.", "What a shell has below the lowest energy that is counted, as in the 2s bands of N, O and F, is left out, so its count can be short.", "Energies are from the valence-band top, and states are counted down to −12 eV, or −17 for Cs 5p. A shell may have gaps between its marks, so its centre is a mean and needn't be a level. Weight in a distant band can pull a mark far out, and the centre too.", "The shares of the highest filled and the lowest empty state are means over any states that are degenerate with them. Those within 0.3 eV can differ, since a flatter band nearby can outweigh that state.", "The empty d shell of Ca is projected on for the shares, and not for the counts.", "The empty d shell of Cs isn't projected on, so the other atoms' shares take in part of that weight.", "The d shell of Ca is wide enough to take in part of the neighbours' states, so its weight in the filled states can be too high.", "These states are calculated without spin–orbit coupling, which would split Cs 5p.", "The remaining notes are on the crystal's structure and ground state.", "The gap of a halide in r²SCAN is typically 25 to 35% too narrow, by our tests."], "caution": "Some of these results are doubtful; see the notes after them.", "values": {"filled_shells": {"Cs 5p": {"electrons_per_atom": 5.9, "centre_eV": -4.29, "lower_mark_eV": -4.6, "upper_mark_eV": -2.8}, "F 2p": {"electrons_per_atom": 5.8, "centre_eV": -0.97, "lower_mark_eV": -2.2, "upper_mark_eV": -0.2}}, "shares_within_0.3_eV_of_the_valence_band_top_percent": {"F 2p": 96, "the rest": 4}, "shares_within_0.3_eV_of_the_conduction_band_bottom_percent": {"Ca 3d": 1, "F 2p": 1, "the rest": 98}, "shares_of_the_highest_filled_state_percent": {"F 2p": 98, "the rest": 2}, "shares_of_the_lowest_empty_state_percent": {"Ca 3d": 1, "the rest": 99}}, "structure": {"cell": {"a": 6.236, "c": 29.892}, "sites": [["Cs", "6c", 0, 0, 0.1313], ["Cs", "6c", 0, 0, 0.2835], ["Ca", "3a", 0, 0, 0], ["Mg", "3b", 0, 0, 0.5], ["Mg", "6c", 0, 0, 0.409], ["F", "18h", 0.1383, 0.8617, 0.4565], ["F", "18h", 0.1573, 0.8427, 0.6246]], "relaxed_in": "r²SCAN", "starting_structure": "a measured one from the Crystallography Open Database"}, "ground_state": {"method": "r²SCAN", "program": "our DFT code", "energy_above_hull_meV_per_atom": 0, "magnetic_order": "none"}, "notes_on_the_results": {"notes": ["The highest energy at which Cs 5p holds most of the states is −3.94 eV, and the next band begins 1.25 eV above that.", "The rest of the states lies in shells that aren't named, such as most elements' outer s, or in no orbital, as between the atoms. At the conduction-band bottom it is so large that the named shells are a poor description. Most metals' empty p shells aren't projected on, so their neighbours' counts and shares take in part of that weight."]}, "run_times": {"this_property": ["Our DFT code, r²SCAN single point with density of states, 2 runs (20 atoms, 5×5×5 k-mesh, 11×11×11 k-mesh for the density of states): 25 to 34 s each on 16 vCPUs (AMD EPYC).", "Of these, the runs added for the analysis of the shells (methods run: r²SCAN) used 6.7 vCPU-minutes.", "Of these, the runs added for the analysis of the band edges (methods run: r²SCAN) used 9.1 vCPU-minutes.", "A calculation may also rest on runs that weren't added for it."]}}